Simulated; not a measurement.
{"material": "amorphous Si₇₅N₂₅ at 2.549 g/cm³", "nominal_atomic_percent": {"N": 25.0, "Si": 75.0}, "how_its_cells_were_made": "Learned potentials (NEPs) cooled 6 melts of about 100 atoms (starting temperature 2700 to 3300 K) at 4.8 to 89 K/ps, at the stated density. Of several coolings of each, the amorphous one of lowest energy was annealed by the learned potential PET-MAD. The amorphous ones were 6 from NEP89. VASP, in r²SCAN+rVV10 without spin, then relaxed each glass's atoms at 0 K. Springs hindered gas molecules from forming while it was hot. The density is an input. So fast a quench leaves far more dangling bonds than a real film has, and the composition may really crystallise or unmix.", "cell": "Number 5 of 6. One cell's values scatter about the glass's.", "atoms_in_the_cell": {"N": 24, "Si": 73}, "structure": {"method": "A learned potential's quench, last relaxed in r²SCAN+rVV10 by our DFT code.", "cubic_cell_side_angstrom": 11.584, "positions_angstrom": {"N": [[11.02, 10.65, 2.77], [9.6, 8.24, 3.35], [8.42, 10.43, 2.12], [9.41, 3.14, 2.62], [0.92, 5.8, 0.38], [9.09, 2.77, 10.62], [1.85, 6.16, 9.35], [11.28, 3.37, 0.71], [9.37, 6.82, 5.82], [0.38, 1.74, 2.79], [6.83, 8.15, 2.71], [11.02, 7.58, 10.22], [8.25, 5.84, 3.17], [0.59, 8.46, 0.87], [10.94, 4.81, 9.92], [9.05, 7.92, 0.72], [9.33, 5.16, 0.69], [1.83, 11.07, 1.65], [9.84, 0.98, 1.05], [10.31, 10.14, 11.56], [10.69, 5.57, 3.44], [7.35, 0.57, 11.31], [6.76, 6.25, 0.81], [2.21, 3.81, 1.89]], "Si": [[4.66, 8.24, 8.33], [4.69, 0.5, 9.19], [7.83, 6.48, 6.68], [0.34, 11.22, 9.01], [9.29, 2.78, 5.88], [6.38, 8.6, 9.89], [5.25, 3.11, 0.25], [8.34, 6.45, 0.12], [6.46, 1.16, 1.16], [8.43, 9.57, 8.76], [1.43, 7.05, 1.48], [3.41, 3.87, 7.0], [5.12, 5.04, 3.5], [1.24, 4.09, 0.53], [1.41, 8.0, 6.66], [5.24, 8.92, 2.66], [9.88, 10.95, 10.06], [6.49, 3.37, 4.43], [5.12, 10.77, 1.2], [3.67, 7.88, 1.2], [6.59, 3.67, 8.41], [10.64, 8.47, 0.08], [9.24, 1.03, 7.38], [4.99, 2.19, 7.57], [1.5, 3.0, 3.29], [0.74, 1.95, 8.76], [5.49, 6.89, 11.35], [3.68, 1.59, 11.04], [3.57, 10.34, 8.22], [1.6, 8.15, 3.55], [1.62, 2.34, 6.55], [8.72, 2.82, 8.89], [7.92, 6.73, 9.24], [10.65, 2.26, 1.82], [8.47, 2.25, 3.78], [9.95, 10.93, 1.47], [6.75, 6.41, 2.54], [5.55, 7.44, 6.28], [0.42, 4.88, 4.36], [6.21, 10.96, 10.68], [2.37, 7.73, 8.8], [11.36, 3.77, 6.24], [0.41, 6.13, 10.33], [8.96, 1.15, 11.13], [9.46, 4.84, 2.4], [2.11, 3.04, 10.25], [10.07, 9.88, 5.83], [7.61, 0.15, 3.02], [10.95, 9.24, 3.79], [10.8, 3.78, 8.49], [5.23, 4.85, 10.06], [4.15, 5.64, 5.53], [10.58, 7.85, 6.69], [8.04, 10.72, 6.65], [0.83, 0.06, 2.97], [4.78, 9.3, 4.93], [8.39, 8.71, 2.21], [10.1, 4.03, 11.24], [7.48, 4.24, 6.35], [3.95, 3.64, 2.11], [6.36, 11.09, 5.0], [3.57, 1.8, 3.53], [3.28, 0.45, 1.51], [1.93, 9.59, 0.69], [11.33, 11.47, 6.82], [1.97, 9.8, 9.87], [2.72, 9.98, 6.03], [5.23, 1.55, 5.28], [2.02, 6.46, 5.05], [9.48, 6.69, 4.07], [1.54, 0.29, 5.3], [3.01, 4.82, 9.11], [9.92, 7.72, 8.87]]}}, "density": {"method": "It's an input.", "g_per_cm3": 2.55}, "pressure": {"method": "The static pressure at that density, in r²SCAN+rVV10 by our DFT code.", "known_error": "It was within 1.5 GPa of VASP's in 19 films. It depends on the quench, and isn't a prediction of a deposited film's stress.", "gpa": 0.5}, "thermal_conductivity": {"method": "Calculated by the harmonic theory of Allen and Feldman, in r²SCAN+rVV10 without spin, by our plane-wave PAW DFT code. That relaxed the cell's atoms again at its volume, to 0.003 eV/Å, and found its force constants by perturbation theory, at 500 eV and the k-point (¼, ¼, ¼). They were interpolated to 4×4×4 wavevectors, with the long-ranged forces of the Born charges. A mode's diffusivity sums its couplings to the others by the heat flux, and we gave that sum's delta function a Gaussian's standard deviation of 1.3 meV, which is four spacings of the lower half of the modes. The modes have Bose–Einstein statistics, and the structure is frozen at every temperature. Anharmonicity, the long free paths of sound waves, any electrons' heat and a film's interfaces are left out.", "known_error": "It failed its check, and can read far too low. For 17 films of silicon nitride, silicon and carbon at room temperature, it gave a median 0.7 of the measured value, and 0.4 to 1.0 for eight in ten. It told them apart no better than one constant does. Hydrogenated silicon came out at a third of the measured value, and a bulk diamond-like carbon at under a tenth. Three carbon films read 0.8 to 1.5 at room temperature, and 0.4 to 0.9 at 100 K.", "cautions": ["Some of these results are doubtful; see the notes after them."], "at_300_k_w_per_m_k": 0.869, "along_x_y_and_z_at_300_k_w_per_m_k": [0.798, 0.977, 0.833], "by_temperature_w_per_m_k": {"100 K": 0.459, "150 K": 0.641, "200 K": 0.753, "250 K": 0.824, "300 K": 0.869, "400 K": 0.923, "500 K": 0.951, "600 K": 0.968}, "notes_on_the_results": {"cautions": ["In this cell, halving or doubling the Gaussian changes the value at 300 K by 10%.", "In this cell, halving or doubling the Gaussian changes the value at 100 K by 19%."]}}, "dielectric_response": {"method": "Perturbation theory in r²SCAN+rVV10 by our DFT code, on a shifted 2×2×2 mesh, with the ions' part from the harmonic modes at Γ. One soft mode can dominate that part in a cell.", "known_error": "These weren't checked against measurements, and defect levels in a quenched cell's gap can inflate them. In 16 cells the electronic constant was a median 7% above that of a method in VASP, and the static one 11%.", "electronic_dielectric_constant": 14.9, "static_dielectric_constant": 18.1, "mean_born_charges_e": {"N": -3.3, "Si": 1.08}}, "run_times": ["r²SCAN+rVV10 relaxation, perturbation theory with a field and Allen–Feldman sums in our DFT code (97 atoms): 713 s on 16 vCPUs (AMD EPYC)."]}